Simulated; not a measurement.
{"formula": "AgH3F4", "space_group": "R-3c", "property": "refractive index and optical absorption", "method": {"name": "r²SCAN by independent particles, moved to HSE06's gap, without excitons, local fields, phonons or spin–orbit coupling", "program": "dft", "known_error": "In our tests on 54 crystals with direct gaps over 1.2 eV, it missed the refractive index measured below the gap by 3% on average, while Abbe numbers were about a quarter too high, and absorption near the edge was often only half the measured."}, "notes": ["The onsets rest on HSE06's gap, which is too narrow in such halides, and leave out excitons, which lower a real edge and so take back part of that error. In our tests on five, that gap lay from 1.5 eV under the measured edge of absorption to 0.3 above it.", "The remaining notes are on the crystal's structure and ground state.", "r²SCAN puts Cu's and Ag's filled d levels too high, so such a compound's gap is typically 1 to 2 eV too narrow, and can close."], "caution": "Some of these results are doubtful; see the notes after them.", "values": {"refractive_index_at_long_wavelengths": 1.46, "electronic_permittivity": 2.14, "refractive_index_at_589_nm": 1.47, "refractive_index_at_589_nm_by_polarisation": {"across c": 1.48, "along c": 1.45}, "birefringence_at_long_wavelengths": 0.037, "birefringence_at_589_nm": 0.037, "abbe_number": 84, "onset_of_direct_absorption_at_1_per_μm_eV": 5.78, "onset_above_band_gap_eV": 1.03, "onset_of_direct_absorption_at_10_per_μm_eV": 8.87, "direct_absorption_at_589_nm_per_μm": 0, "efficiency_of_an_ideal_solar_cell_0.5_μm_thick_by_direct_absorption_percent": 0.0}, "structure": {"cell": {"a": 7.092, "c": 10.974}, "sites": [["Ag", "6b", 0, 0, 0], ["H", "18e", 0.1983, 0, 0.25], ["F", "6a", 0, 0, 0.25], ["F", "18e", 0.3374, 0, 0.25]], "relaxed_in": "r²SCAN", "starting_structure": "a calculated one, made by putting other elements into a structure from the Materials Project or the Crystallography Open Database and relaxing it with the learned potential PET-OMat"}, "ground_state": {"method": "r²SCAN", "program": "dft", "energy_above_hull_meV_per_atom": 0, "magnetic_order": "none"}, "notes_on_the_results": {"notes": ["Every transition is moved up by 1.63 eV, which makes the least direct gap 4.75 eV, as in HSE06. That is also its band gap.", "The transition across r²SCAN's least direct gap, at Γ, is forbidden or nearly so: its Kane energy 2|p|²/m is under 0.01 eV. No transition at that point up to 3.0 eV higher has a mean Kane energy of 1 eV.", "Direct absorption that is under 1 per μm, but can still matter in a thick piece, begins at the least direct gap of 4.75 eV.", "Some polarisation reaches 1 per μm at 5.73 eV, and at 5.82 eV all of them do, a spread of 0.09 eV. By axis, it is first reached at 5.82 eV across c and 5.73 eV along c.", "Up to 12 eV, the mean ε₂, smoothed by 0.1 eV, has a peak of 1.4 at 10.7 eV.", "Spin–orbit coupling, which is left out, narrows the least direct gap by 0.17 eV, and may move the onsets by as much.", "The remaining notes are on the crystal's structure and ground state.", "The crystal's relaxation moved far from the starting structure."]}, "run_times": {"this_property": ["HSE06 single point with band energies (16 atoms, 50 k-points, bands at 2 k-points): 9 s on 16 vCPUs (AMD EPYC).", "r²SCAN single point with independent-particle optics (16 atoms, 5×5×5 k-mesh, 90 bands, k·p interpolation between the k-points): 27 s on 4 vCPUs (Intel Xeon).", "r²SCAN single point with independent-particle optics (16 atoms, 5×5×5 k-mesh, 1 k-point for the optics, 24 empty bands): 14 s on 4 vCPUs (Intel Xeon).", "Together these used 5.1 vCPU-minutes."]}}